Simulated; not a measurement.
{"material": "amorphous Hf₇₀Ta₃₀ oxide", "nominal_atomic_percent": {"Hf": 22.22, "O": 68.25, "Ta": 9.52}, "how_its_cells_were_made": "The learned potential PET-MAD-S 1.6 cooled 6 melts of about 104 atoms (starting temperature 4400 to 4500 K) at 96 to 99 K/ps, with its pressure corrected to DFT's, to 45% of their starting temperature, and then to 300 K in a few ps. VASP, in r²SCAN+rVV10 without spin, then relaxed each glass's atoms and volume at 0 K. Springs kept the hot anions from pairing. So fast a quench leaves more disorder than a real glass has, and the composition may really crystallise or unmix.", "cell": "Number 5 of 6. One cell's values scatter about the glass's.", "atoms_in_the_cell": {"Hf": 23, "O": 71, "Ta": 10}, "structure": {"method": "A learned potential's quench, last relaxed in r²SCAN+rVV10 by our DFT code.", "cubic_cell_side_angstrom": 10.848, "positions_angstrom": {"Hf": [[7.04, 9.97, 6.0], [9.02, 0.13, 10.64], [4.42, 7.48, 0.51], [0.66, 5.53, 5.16], [4.74, 1.94, 1.88], [0.14, 7.25, 9.99], [7.65, 8.04, 10.83], [2.54, 10.03, 0.61], [9.23, 1.93, 8.06], [6.66, 10.08, 2.21], [6.96, 5.06, 1.79], [0.92, 1.99, 1.11], [3.91, 4.81, 2.85], [3.94, 1.21, 4.86], [2.89, 4.5, 10.55], [3.8, 10.22, 7.5], [6.15, 5.92, 5.28], [0.32, 4.51, 8.58], [8.72, 7.59, 4.01], [5.9, 2.09, 9.45], [7.22, 2.44, 5.9], [0.18, 9.24, 5.64], [2.68, 2.22, 8.42]], "O": [[10.65, 1.68, 3.04], [4.63, 1.06, 8.28], [7.93, 5.93, 0.11], [3.77, 2.81, 3.77], [7.87, 1.31, 9.54], [1.71, 9.73, 7.07], [8.05, 0.64, 6.87], [10.47, 8.54, 7.98], [7.84, 8.19, 8.37], [2.69, 6.0, 1.34], [1.8, 8.39, 4.71], [3.65, 6.2, 9.75], [8.71, 8.06, 1.96], [1.95, 5.33, 3.54], [10.17, 0.3, 8.89], [0.58, 3.85, 1.77], [7.21, 3.12, 7.92], [3.44, 3.46, 1.28], [0.25, 7.4, 1.2], [2.73, 1.01, 1.33], [6.21, 3.97, 5.36], [6.36, 7.9, 6.03], [5.75, 3.64, 2.48], [5.28, 1.18, 0.19], [2.32, 0.27, 4.02], [1.57, 2.82, 10.23], [3.84, 8.14, 7.88], [0.36, 10.75, 0.53], [4.15, 3.23, 9.48], [4.96, 6.04, 7.17], [5.79, 9.67, 7.65], [9.7, 1.93, 0.6], [9.23, 2.9, 6.27], [3.61, 8.69, 2.07], [8.97, 10.64, 1.92], [3.99, 9.23, 10.44], [5.12, 5.75, 1.37], [7.28, 9.39, 3.97], [0.48, 2.56, 7.91], [0.8, 5.36, 10.55], [10.35, 5.28, 6.94], [6.15, 8.24, 1.41], [2.29, 0.27, 9.14], [9.52, 6.22, 9.04], [10.74, 0.44, 5.84], [5.92, 7.41, 9.85], [2.39, 4.37, 8.26], [4.87, 0.11, 2.98], [5.93, 0.93, 5.44], [8.28, 6.3, 5.6], [7.29, 10.01, 0.15], [1.46, 8.81, 10.03], [2.95, 1.37, 6.57], [8.5, 1.87, 4.27], [10.21, 9.11, 3.74], [4.07, 9.86, 5.44], [8.84, 8.86, 5.98], [1.3, 6.66, 8.44], [6.65, 3.85, 10.44], [9.39, 3.67, 9.27], [7.33, 5.89, 7.86], [4.6, 6.11, 4.15], [9.62, 8.88, 10.59], [2.35, 5.99, 6.1], [8.52, 3.81, 2.19], [7.23, 6.23, 3.39], [10.54, 7.29, 5.69], [10.37, 6.11, 3.41], [6.98, 1.33, 2.06], [0.69, 3.5, 5.08], [1.41, 9.46, 2.32]], "Ta": [[5.9, 7.68, 7.93], [0.83, 5.65, 2.0], [8.72, 2.0, 2.32], [7.84, 4.77, 9.31], [3.07, 6.3, 7.79], [2.99, 9.41, 3.78], [10.42, 2.04, 4.96], [0.77, 9.95, 8.69], [9.1, 7.06, 7.18], [10.41, 9.23, 1.83]]}}, "density": {"method": "The volume that VASP's r²SCAN+rVV10 gave after the learned potential's quench.", "known_error": "It was 4% from the measured density (root mean square) in 45 oxide glasses and dense films.", "g_per_cm3": 9.17}, "thermal_conductivity": {"method": "Calculated by the harmonic theory of Allen and Feldman, in r²SCAN+rVV10 without spin, by our plane-wave PAW DFT code. That relaxed the cell's atoms again at its volume, to 0.003 eV/Å, and found its force constants by perturbation theory, at 500 eV and Γ. They were interpolated to 4×4×4 wavevectors, with the long-ranged forces of the Born charges. A mode's diffusivity sums its couplings to the others by the heat flux, and we gave that sum's delta function a Gaussian's standard deviation of 1.1 meV, which is four spacings of the lower half of the modes. The modes have Bose–Einstein statistics, and the structure is frozen at every temperature. Anharmonicity, the long free paths of sound waves, any electrons' heat and a film's interfaces are left out.", "known_error": "It usually reads low, and it failed its check on films. For about 55 bulk oxide glasses at room temperature, it gave a median 0.8 of the measured value, and 0.65 to 1.1 for eight in ten. About a quarter of those were measured as diffusivities, which we multiplied by our own heat capacities. For 19 oxide and nitride films the median was 0.8 too, but that range was 0.5 to 1.6, and it predicted the changes between one laboratory's films no better than assuming none. In–Zn and In–Ga–Zn oxides read 0.45 to 0.75, and no oxide of Hf or Zr could be checked. Other temperatures are nearly unchecked, and the cold values can be much lower still, as Si₃N₄'s was at 100 K.", "cautions": ["Some of these results are doubtful; see the notes after them."], "at_300_k_w_per_m_k": 0.842, "along_x_y_and_z_at_300_k_w_per_m_k": [0.836, 0.839, 0.85], "by_temperature_w_per_m_k": {"100 K": 0.406, "150 K": 0.562, "200 K": 0.684, "250 K": 0.775, "300 K": 0.842, "400 K": 0.927, "500 K": 0.975, "600 K": 1.0}, "notes_on_the_results": {"cautions": ["In this cell, some interpolated modes away from Γ are imaginary, and are left out."]}}, "dielectric_response": {"method": "Perturbation theory in r²SCAN+rVV10 by our DFT code, on a shifted 2×2×2 mesh, with the ions' part from the harmonic modes at Γ. One soft mode can dominate that part in a cell.", "known_error": "These weren't themselves checked against measurements. In 356 oxide cells both constants were a median 2% above those of a method in VASP, whose static constant erred by about 25% against measured oxides. That one was 1.6 to 1.8 times too high for five of nine films with much La or Zr, and only 0.4 to 0.6 of the four highest measured constants, those of Nb₂O₅, SrTa₂O₆, LaLuO₃ and a bismuth borate.", "electronic_dielectric_constant": 4.53, "static_dielectric_constant": 23.3, "mean_born_charges_e": {"Hf": 5.16, "O": -2.49, "Ta": 5.8}}, "run_times": ["r²SCAN+rVV10 relaxation, perturbation theory with a field and Allen–Feldman sums in our DFT code (104 atoms): 832 s on 16 vCPUs (AMD EPYC)."]}